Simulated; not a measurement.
{"film": "hydrogenated amorphous silicon nitride (SiN:H) with 20% H", "guest": "Cd", "charge": "0", "method": "Plane-wave PAW DFT in our DFT code, at Γ, in fixed periodic cells with one added atom of the guest. Many starts were proposed by a learned potential, and r²SCAN found every structure here, with a cutoff of 330 eV, coarse grids and a held total spin. Energies are single points at those structures, with a free spin and the program's search for lower electronic states, in r²SCAN, r²SCAN+rVV10 and PBEsol at 570 eV, and in HSE06 and DD-PBE0 at 510 eV. (The cutoffs are smooth, and the program's warnings quote their upper ends, 10% higher.) Another method may prefer another site, spin or path than r²SCAN's. DD-PBE0 is PBE0 with 1/ε∞ of exact exchange, here 0.28. A full shell with a wide gap was tested for a magnetic state only in r²SCAN. There is no spin–orbit coupling, and no thermal or zero-point term. A cell's highest filled and lowest empty Kohn–Sham levels are given where they lie at the guest, shifted for its images, which can put them outside the gap.", "cells": "The film is modelled by 5 periodic cells, with no surface, which were chosen from 12 for a low energy and a wide gap. Each was built from chosen groups, with no dangling bond, by Wooten, Winer and Weaire's bond switching on our own rough springs, at a chosen 2.5 g/cm³, so its chemistry is assumed, and a deposited film has more defects. The learned potential PET-MAD-S 1.6 then relaxed each, with or without a brief anneal, and kept whichever of 40 or more local disturbances lowered it, and r²SCAN+rVV10 relaxed it to zero stress. This record uses 4 of them. Once relaxed, the fourth has one twofold N.", "check_against_measurements": "This film and charge haven't been checked. In the method's main check, which it missed, singly charged ions' barriers in SiO₂ and As₂Se₃ were about a quarter too low. Six looser comparisons were from 56% too low to 31% too high, and four disputed or doubtful measurements were missed by factors of 2 to 9.", "known_errors": "Cells' barriers scatter by a median 21% of their mean. A missed chain leaves a barrier too high, and a missed site too low. Searched twice as hard from another seed, 11 barriers under 2.8 eV moved by a mean of 7% (37% at worst). Higher ones are usually too high: 11 moved by a mean of 12% (39% at worst), mostly downwards. The RPA, at r²SCAN's structures, differed from 113 full shells' barriers by a mean of 4%, and VASP's r²SCAN from 14 barriers by 1%. In cells four times as large, 9 barriers at charge +1 moved by a mean of 1.4%, and 3 other saddles weren't found again. Real films have rarer and deeper traps, and other defects, than a few small cells do.", "film_alone": {"atoms_in_a_cell": {"Si": 44, "N": 62, "H": 26}, "density_g_per_cm3": 2.55, "r²SCAN_permittivity_at_Γ_as_a_median_of_three_cells": {"static": 6.71, "optical": 3.53}, "gap_at_Γ_eV": {"r²SCAN": 4.3, "r²SCAN+rVV10": 4.19, "PBEsol": 3.71, "HSE06": 5.17, "DD-PBE0": 6.19}, "flaws_summed_over_these_cells": {"N with 4 bonds": 1, "N with 2 bonds": 1}}, "definitions": "A cell's barrier is the highest top on the lowest chain of hops found that takes the guest from its lowest site to a site at least 10 Å away, and counts from the lowest site. The search, in r²SCAN, pulled the guest from the low sites in many directions, ran elastic bands between some of them, converged the saddles that mattered, and relaxed to both sides of each. The other methods were run only at the first site and r²SCAN's one or two highest tops, so they can miss their own highest. It's that atom's own barrier, with no field and no other defect. The charge is the whole cell's, and the barrier has no correction for its images. The film's strain energy is that of its atoms as they stand, with the guest taken away, over the untouched film. Its lasting change compares the last site with the first, each emptied and relaxed. Two of the film's atoms count as bonded up to 0.33 Å over their covalent radii's sum, unless both are Si, Ge, B or P and they share two or more N, O or C neighbours. A bond is listed as broken or made only if their distance also changes by over 0.5 Å, and a metal's contacts with metals, Si or Ge aren't listed.", "this_charge's_mean_energy_over_the_stablest_at_mid-gap_eV": {"r²SCAN": 0.0, "HSE06": 0.0}, "mean_barrier_eV": {"r²SCAN": 2.85, "r²SCAN+rVV10": 2.82, "PBEsol": 2.45, "HSE06": 2.91, "DD-PBE0": 2.94}, "methods_spread_percent_of_r²SCAN's": 17, "methods_agree_on_the_cells'_order": false, "rates": {"about": "log₁₀ of the rate a second of such a move, from each method's mean barrier, with an assumed prefactor of 10¹³ a second, no field, and the film and the charge unchanged. An error of 0.2 eV is 1.5 powers of ten at 400 °C.", "100 °C": {"r²SCAN": -25.5, "r²SCAN+rVV10": -25.1, "PBEsol": -20.1, "HSE06": -26.3, "DD-PBE0": -26.7, "r²SCAN's_slowest_and_fastest_cells": [-30.5, -20.3]}, "400 °C": {"r²SCAN": -8.3, "r²SCAN+rVV10": -8.1, "PBEsol": -5.3, "HSE06": -8.8, "DD-PBE0": -9.0, "r²SCAN's_slowest_and_fastest_cells": [-11.1, -5.4]}}, "by_cell": {"cell 1": {"search": "164 pulls and 4 bands met 69 sites and 12 converged saddles, in 6,306 force calls, of which the last 3,957 gained little or nothing.", "barrier_eV": {"r²SCAN": 2.46, "r²SCAN+rVV10": 2.45, "PBEsol": 2.23, "HSE06": 2.48, "DD-PBE0": 2.51}, "r²SCAN": {"lowest_site": {"film's_bonds_changed": {"broken": {"N–H": 1}}, "neighbours_Å": "H 1.69, N 2.12, N 2.47, N 2.66", "guest's_Bader_charge_e": 0.94, "cell's_moment_μB": 0, "film's_strain_energy_eV": 5.12, "atoms_within_3.6_Å_of_the_guest_xyz": "H -0.72 -1.39 -0.62; N 0.91 1.68 0.92; N 2.28 -0.07 -0.94; H 2.33 0.74 -0.30; H -1.63 -1.81 0.78; N -1.55 1.49 -1.57; H -1.74 2.07 -0.75; H 1.39 -2.50 -0.14; H -2.55 -1.47 -0.81; Si 1.19 1.38 2.60; Si 0.40 3.26 0.49; H 0.60 -2.31 -2.30; Si 2.18 0.44 -2.60; N -1.98 -2.34 1.58; N 0.74 -2.59 2.15; N 1.62 -0.22 3.05; N -3.34 -0.83 -0.84; Si -0.40 2.47 -2.51; N 1.29 1.90 -2.71; H 2.44 -0.54 2.53; Si -2.97 0.49 -1.92"}, "highest_top": {"distance_from_the_lowest_site_Å": 5.2, "film's_bonds_changed_since_then": "none", "neighbours_Å": "H 1.79, H 2.06, N 2.48, N 2.49, N 2.63", "guest's_Bader_charge_e": 0.99, "cell's_moment_μB": 0, "lowest_empty_level": {"over_the_film's_valence_edge_eV": 2.65, "share_on_the_guest": 0.43}, "film's_strain_energy_eV": 5.7, "atoms_within_3.6_Å_of_the_guest_xyz": "H 0.25 1.75 0.27; H -0.50 0.16 1.99; N 2.36 -0.76 0.24; N -2.38 0.69 0.21; N 1.70 1.21 -1.61; H 1.13 2.02 -1.43; H -0.74 2.26 1.73; H -1.08 2.36 -1.46; Si 0.56 0.67 2.91; Si 2.96 0.66 -0.59; Si -2.31 1.55 -1.35; H 1.37 2.35 1.52; Si 2.15 -2.02 -1.05; N 1.06 -3.07 -0.15; H -1.83 -2.35 -1.33; Si -2.16 1.97 1.61; N 1.51 -1.36 -2.66; H 1.40 -3.10 0.81; N 1.51 2.01 2.47; N -2.35 0.42 -2.61; N 1.64 -0.65 3.10; Si 1.73 0.43 -3.12"}, "hops": [{"top_eV": 1.84, "neighbours_at_the_top_Å": "H 1.73, N 2.20, Si 2.82", "next_site_eV": 1.03, "neighbours_there_Å": "H 1.71, N 2.26, N 2.50", "guest_moves_Å": 6.8, "film's_largest_move_Å": 5.4, "lesser_sites_passed": 2}, {"top_eV": 1.64, "neighbours_at_the_top_Å": "H 1.71, H 2.10, N 2.50, N 2.55, N 2.70", "next_site_eV": 1.26, "neighbours_there_Å": "H 1.71, H 2.27, N 2.34, N 2.65, N 2.69", "guest_moves_Å": 2.4, "film's_largest_move_Å": 1.8, "lesser_sites_passed": 2}, {"top_eV": 1.8, "neighbours_at_the_top_Å": "H 1.73, H 2.12, N 2.47, N 2.62, N 2.63", "next_site_eV": 1.45, "neighbours_there_Å": "H 1.70, H 2.05, N 2.33, N 2.39", "guest_moves_Å": 1.7, "film's_largest_move_Å": 4.8, "lesser_sites_passed": 1}, {"top_eV": 2.46, "neighbours_at_the_top_Å": "H 1.79, H 2.06, N 2.48, N 2.49, N 2.63", "next_site_eV": 1.13, "neighbours_there_Å": "H 1.66, N 2.16, H 2.20, N 2.74", "guest_moves_Å": 4.4, "film's_largest_move_Å": 4.5, "lesser_sites_passed": 2}, {"top_eV": 1.67, "neighbours_at_the_top_Å": "H 1.62, N 2.17", "next_site_eV": 1.21, "neighbours_there_Å": "H 1.67, H 2.13, N 2.30, N 2.53, N 2.53", "guest_moves_Å": 2.2, "film's_largest_move_Å": 1.7, "lesser_sites_passed": 1}, {"top_eV": 1.93, "neighbours_at_the_top_Å": "H 1.72, H 1.96, N 2.39, N 2.52", "next_site_eV": 0.0, "neighbours_there_Å": "H 1.69, N 2.12, N 2.47, N 2.66", "guest_moves_Å": 4.4, "film's_largest_move_Å": 2.2, "lesser_sites_passed": 1}], "film's_bonds_changed_at_the_end": "none", "lasting_change_in_the_film_eV": 0.0}}, "cell 2": {"search": "4 paths that a learned potential proposed, 186 pulls and 5 bands met 103 sites and 25 converged saddles, in 8,696 force calls, of which the last 4,788 gained little or nothing.", "barrier_eV": {"r²SCAN": 3.22, "r²SCAN+rVV10": 3.2, "PBEsol": 2.88, "HSE06": 3.21, "DD-PBE0": 3.21}, "r²SCAN": {"lowest_site": {"film's_bonds_changed": "none", "neighbours_Å": "none (the nearest is H at 2.50)", "guest's_Bader_charge_e": 0.12, "cell's_moment_μB": 0, "film's_strain_energy_eV": 0.04, "atoms_within_3.6_Å_of_the_guest_xyz": "H -1.45 -0.76 1.89; H -2.26 1.13 -0.49; H -0.26 2.31 1.29; H 0.89 -0.95 -2.34; N -2.57 0.35 -1.07; H 1.77 -1.05 2.16; N -0.23 -2.92 -0.91; H 2.64 -0.92 -1.28; N 2.54 -1.17 1.52; Si 3.14 0.28 0.68; H -1.22 -2.79 -1.10; N 2.58 1.99 0.61; H -0.90 2.99 -1.17; N 3.27 -0.20 -0.95; N -1.92 -1.51 2.39; H -0.40 0.25 3.50; N -0.75 3.19 1.40"}, "highest_top": {"distance_from_the_lowest_site_Å": 6.8, "film's_bonds_changed_since_then": "none", "neighbours_Å": "N 2.33, N 2.45, N 2.64, N 2.67, Si 2.85", "guest's_Bader_charge_e": 0.41, "cell's_moment_μB": 0.0, "guest's_Hirshfeld_moment_μB": 0.15, "highest_filled_level": {"over_the_film's_valence_edge_eV": 2.71, "share_on_the_guest": 0.35}, "film's_strain_energy_eV": 2.12, "atoms_within_3.6_Å_of_the_guest_xyz": "N -1.38 -1.88 0.04; H 2.09 1.23 0.05; N 1.59 1.70 0.78; N 1.25 -1.97 1.22; H -2.16 -1.44 0.54; N -1.97 0.53 -1.72; H 0.55 0.75 -2.60; H -2.61 0.19 -1.00; Si -1.52 1.58 1.81; N -0.62 0.32 2.84; Si -0.38 -2.67 1.25; Si 0.46 2.92 0.40; Si -1.73 2.17 -1.27; N -0.13 2.86 -1.20; N -2.45 2.02 0.35; H 0.16 0.91 3.13; Si 2.15 -2.81 -0.04; H 1.19 -3.17 -1.11; Si -1.98 -2.64 -1.44"}, "hops": [{"top_eV": 3.22, "neighbours_at_the_top_Å": "N 2.33, N 2.45, N 2.64, N 2.67, Si 2.85", "next_site_eV": 1.27, "neighbours_there_Å": "N 2.29, N 2.33, Si 2.51", "guest_moves_Å": 10.3, "film's_largest_move_Å": 3.8, "lesser_sites_passed": 5}], "film's_bonds_changed_at_the_end": {"broken": {"Si–N": 1, "N–H": 1}, "made": {"N–H": 1}}, "lasting_change_in_the_film_eV": 1.77}}, "cell 3": {"search": "11 paths that a learned potential proposed, 328 pulls (42 of them drawing together atoms of the film that had lost a bond) and 10 bands met 132 sites and 46 converged saddles, in 14,113 force calls, of which the last 3,753 gained little or nothing. It had gone on from a lower site that was found after it first ended.", "barrier_eV": {"r²SCAN": 2.6, "r²SCAN+rVV10": 2.54, "PBEsol": 2.09, "HSE06": 2.77, "DD-PBE0": 2.86}, "r²SCAN": {"lowest_site": {"film's_bonds_changed": {"broken": {"Si–N": 2, "Si–H": 1, "N–H": 1}, "made": {"Si–N": 2, "Si–H": 1, "N–H": 1}}, "neighbours_Å": "N 2.08, Si 2.44, N 2.61", "guest's_Bader_charge_e": 0.63, "cell's_moment_μB": 0, "film's_strain_energy_eV": 3.33, "atoms_within_3.6_Å_of_the_guest_xyz": "N -1.73 1.04 0.49; Si 1.13 -1.04 -1.90; N -2.11 -1.02 -1.15; H 2.24 0.24 1.38; H -2.36 -0.04 -1.24; H -0.02 -3.11 0.35; Si -2.05 2.53 -0.12; H 1.22 -2.48 -1.78; N -0.09 -0.86 -3.18; N -0.45 -0.59 3.22; Si -2.89 0.57 1.62; N -2.73 -1.07 1.67; Si -1.49 -1.71 -2.56; Si -2.98 -1.74 0.13; Si 2.93 -1.07 1.49; N 2.97 -1.84 -0.08"}, "highest_top": {"distance_from_the_lowest_site_Å": 7.1, "film's_bonds_changed_since_then": {"broken": {"Si–N": 2, "Si–H": 1, "N–H": 1}, "made": {"Si–N": 2, "Si–H": 1, "N–H": 1}}, "neighbours_Å": "N 2.17, N 2.50, Si 2.52, N 2.61, Si 2.71, N 2.71, Si 2.98", "guest's_Bader_charge_e": 0.4, "cell's_moment_μB": 0, "highest_filled_level": {"over_the_film's_valence_edge_eV": 1.51, "share_on_the_guest": 0.25}, "lowest_empty_level": {"over_the_film's_valence_edge_eV": 3.52, "share_on_the_guest": 0.12}, "film's_strain_energy_eV": 2.22, "atoms_within_3.6_Å_of_the_guest_xyz": "N -1.64 1.27 0.63; H -1.64 0.96 1.60; N 1.84 -0.25 1.68; Si 1.22 -1.45 -1.65; N -2.36 -1.12 0.04; H -0.94 -1.08 2.23; Si 2.59 0.68 0.36; N 2.42 -0.05 -1.21; Si -2.80 0.48 -0.47; N -0.19 -2.68 -1.24; Si -0.99 0.17 -2.80; H 2.15 -1.22 1.67; Si -1.88 -2.20 -1.28; N -2.23 1.18 -1.94; N 2.07 2.39 0.45; Si -2.34 -1.30 1.76; H 0.09 -3.23 -0.43; N 0.53 -0.71 -3.15; N 0.66 1.75 2.77; Si -1.92 2.92 0.72; N -2.08 -1.23 -2.63"}, "hops": [{"top_eV": 1.99, "neighbours_at_the_top_Å": "N 2.18, Si 2.58", "next_site_eV": 0.94, "neighbours_there_Å": "H 2.22, H 2.31, N 2.58", "guest_moves_Å": 2.3, "film's_largest_move_Å": 3.6, "lesser_sites_passed": 1}, {"top_eV": 1.76, "neighbours_at_the_top_Å": "H 2.24", "next_site_eV": 0.91, "neighbours_there_Å": "H 2.24", "guest_moves_Å": 1.4, "film's_largest_move_Å": 1.7}, {"top_eV": 2.6, "neighbours_at_the_top_Å": "N 2.17, N 2.50, Si 2.52, N 2.61, Si 2.71, N 2.71, Si 2.98", "next_site_eV": 0.76, "neighbours_there_Å": "N 2.48, Si 2.51, N 2.57", "guest_moves_Å": 6.9, "film's_largest_move_Å": 1.5, "lesser_sites_passed": 3}, {"top_eV": 2.07, "neighbours_at_the_top_Å": "H 2.35, N 2.50, N 2.62", "next_site_eV": 0.93, "neighbours_there_Å": "H 2.22", "guest_moves_Å": 4.8, "film's_largest_move_Å": 0.6}], "film's_bonds_changed_at_the_end": {"broken": {"Si–N": 2, "Si–H": 1, "N–H": 1}, "made": {"Si–N": 2, "Si–H": 1, "N–H": 1}}, "lasting_change_in_the_film_eV": -1.36}}, "cell 4": {"search": "13 paths that a learned potential proposed, 169 pulls and 8 bands met 102 sites and 36 converged saddles, in 10,108 force calls, of which the last 4,774 gained little or nothing.", "barrier_eV": {"r²SCAN": 3.13, "r²SCAN+rVV10": 3.09, "PBEsol": 2.59, "HSE06": 3.2, "DD-PBE0": 3.16}, "r²SCAN": {"lowest_site": {"film's_bonds_changed": "none", "neighbours_Å": "none (the nearest is H at 2.89)", "guest's_Bader_charge_e": 0.09, "cell's_moment_μB": 0, "film's_strain_energy_eV": 0.01, "atoms_within_3.6_Å_of_the_guest_xyz": "H 1.24 2.38 -1.06; H 1.03 2.54 1.02; H -0.11 -2.92 1.29; H -2.29 -2.30 -0.12; H 2.41 -0.54 -2.19; H -2.08 -0.63 -2.53; H -0.28 2.28 2.52; N -2.54 -2.10 0.84"}, "highest_top": {"distance_from_the_lowest_site_Å": 7.5, "film's_bonds_changed_since_then": {"made": {"Si–H": 1}}, "neighbours_Å": "Si 2.36, N 2.36, N 2.46, N 2.57, Si 2.66", "guest's_Bader_charge_e": 0.47, "cell's_moment_μB": 0, "film's_strain_energy_eV": 3.77, "atoms_within_3.6_Å_of_the_guest_xyz": "Si 2.14 -0.95 -0.26; N -2.33 0.34 -0.15; N -0.42 1.57 1.85; H 1.90 -0.76 1.43; N -0.63 -0.18 -2.49; Si -1.97 0.67 1.65; Si -2.03 0.71 -1.94; N -1.57 -0.88 2.27; H 1.48 2.09 -1.37; H -0.79 -1.18 -2.56; Si 1.07 0.27 -2.90; N 2.25 -0.80 -2.12; N 1.16 1.93 -2.32; N 2.08 -2.65 0.08; Si 1.01 1.11 3.02; H -1.03 3.23 -0.71; N -1.63 2.39 -2.05; Si -0.29 -1.68 3.15"}, "hops": [{"top_eV": 0.96, "neighbours_at_the_top_Å": "H 2.21", "next_site_eV": 0.77, "neighbours_there_Å": "N 2.54, N 2.69", "guest_moves_Å": 4.3, "film's_largest_move_Å": 0.4}, {"top_eV": 3.13, "neighbours_at_the_top_Å": "Si 2.36, N 2.36, N 2.46, N 2.57, Si 2.66", "next_site_eV": 2.4, "neighbours_there_Å": "N 2.33, N 2.47, Si 2.59, N 2.67", "guest_moves_Å": 6.3, "film's_largest_move_Å": 1.7}, {"top_eV": 2.69, "neighbours_at_the_top_Å": "H 2.35, N 2.39, N 2.61", "next_site_eV": 2.47, "neighbours_there_Å": "H 2.33, N 2.35, N 2.59, Si 2.69", "guest_moves_Å": 0.7, "film's_largest_move_Å": 1.3}], "film's_bonds_changed_at_the_end": "none", "lasting_change_in_the_film_eV": 0.0}}}, "doubts": ["Some of these results are doubtful; see the notes after them."], "notes_on_the_results": {"doubts": ["In cell 1 the guest leaves the film damaged, so a lower way probably exists, which may be a collective one.", "In cell 2 the guest leaves the film damaged, so a lower way probably exists, which may be a collective one."]}, "run_times": ["further relaxations at one charge, in r²SCAN at the searches' cutoff, in our DFT code, 4 runs (133 atoms): 840 to 2,793 s each on 8 vCPUs (AMD EPYC 9755, Intel Xeon).", "a stretch of the search for hops, in r²SCAN at the searches' cutoff, in our DFT code, 8 runs (133 atoms): 854 to 7,543 s each on 16 vCPUs (AMD EPYC, Intel Xeon).", "single points in r²SCAN, with the search for lower states, in our DFT code, 14 runs (132 to 133 atoms): 30 to 680 s each on 8 vCPUs (AMD EPYC, AMD EPYC 9755, Intel Xeon).", "single points in r²SCAN, then r²SCAN+rVV10, then PBEsol, with the search for lower states, in our DFT code, 8 runs (133 atoms): 81 to 596 s each on 8 vCPUs (AMD EPYC, AMD EPYC 9755, Intel Xeon).", "single points in HSE06, then DD-PBE0, with the search for lower states, in our DFT code, 3 runs (133 atoms): 95 to 381 s each on 16 vCPUs (AMD EPYC, Intel Xeon).", "relaxations of the film with the guest taken out, in r²SCAN at the searches' cutoff, in our DFT code, 5 runs (132 atoms): 397 to 966 s each on 4 vCPUs (AMD EPYC 9755, Intel Xeon).", "searches for saddles and their ends with a learned potential, and not DFT, 6 runs (133 atoms): 135 to 303 s each on one shared H100.", "saddles from proposed paths, in r²SCAN at the searches' cutoff, in our DFT code, 2 runs (133 atoms): 6,280 to 17,391 s each on 8 vCPUs (Intel Xeon).", "single points in HSE06, then DD-PBE0, with the search for lower states, in our DFT code, 5 runs (133 atoms): 14 to 35 s each on one H100.", "a stretch of the search for hops, in r²SCAN at the searches' cutoff, in our DFT code, 2 runs (133 atoms): 318 to 363 s each on one H100.", "saddles from proposed paths, in r²SCAN at the searches' cutoff, in our DFT code (133 atoms): 261 s on one H100."]}